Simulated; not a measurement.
{"title": "Oxidant's insertion, on hydroxylated β-Ga₂O₃(010), with 5.8 terminal OH and 5.8 bridging OH per nm²: first GaMe₃ binds at O–H and loses Me as CH₄; and in this step O₃ enters the grafted atom's bond to Me", "sort": "oxidant's insertion", "process": "Steps of this sort occur in a co-reactant's half-cycle of atomic layer deposition. These molecules and this surface are one of many combinations that were calculated for comparison, and need not be a working process.", "equation": "O–GaMe₂* + O₃ → O–GaMe(OOOMe)*", "notation": "A star marks what is bound to the surface. The atoms before a grafted atom count the surface's hydrogens that its ligands have taken, and it may be bonded to more. Me is methyl.", "surface": "hydroxylated β-Ga₂O₃(010), with 5.8 terminal OH and 5.8 bridging OH per nm², carrying the product of O–H* + GaMe₃ → O–GaMe₂* + CH₄. Its Ga atom is bonded to one O and one OH of the face's own", "molecules": ["GaMe₃, trimethylgallium (TMGa)", "O₃, ozone"], "series": [{"series": "on several surfaces: first GaMe₃ binds at X–H and loses Me as CH₄; and in this step O₃ enters the grafted atom's bond to Me", "what_changes": "the surface", "here": "hydroxylated β-Ga₂O₃(010), with 5.8 terminal OH and 5.8 bridging OH per nm²"}, {"series": "on hydroxylated β-Ga₂O₃(010), with 5.8 terminal OH and 5.8 bridging OH per nm²: first GaL₃ binds at O–H and loses L as HL; and in this step O₃ enters the grafted atom's bond to L", "what_changes": "the ligand L", "here": "Me"}], "method": {"slab": "The slab was cut from the bulk crystal, with 6 planes, of which the lowest 2 are held. Water was split on it, at places that were sought with the learned potential PET-MAD and ranked in r²SCAN+rVV10. Its back has the same ending, which is held too. The cell has r²SCAN+rVV10's own lattice constants. For this record DFT relaxed all but the 64 held atoms of the slab's 176 (Ga₄₉C₂H₃₇O₈₈), in a periodic cell of 11.59 by 12.21 Å at 104° (1.37 nm²) that is 27.5 Å high.", "dft": "Plane-wave PAW DFT in our DFT code, with a cutoff of 540 eV (around which the plane waves fade out), the Γ point alone, Gaussian smearing of 0.01 eV and a dipole correction. Each gas is one molecule in a box, at the same cutoff. Structures were converged on r²SCAN+rVV10's own forces, to 0.03 eV/Å unless a doubt says otherwise, by our optimiser, in which a learned potential only chooses the next point. Each energy is then a single point with a search for lower electronic states, magnetic ones included. The values in HSE06-D3(BJ), rev-vdW-DF2, RPBE and ωB97M-V are such single points on r²SCAN+rVV10's structures, and not those methods' own minima or saddles. RPBE has no dispersion term, so can put a state that dispersion binds, as it does a large adsorbed molecule, far too high.", "search": "Paths were searched with the potential PET-MAD (PET-MAD-S 1.6, learned from r²SCAN without spin), with D3(BJ) added. From 2 choices of reacting atoms it relaxed 336 poses with the bonds half made, tried to climb from 48 of them to saddles, and drove the bonds from 30 other starts, and found 26 paths, repeats included. A second learned potential made 163 further searches for saddles and relaxed 200 poses of the adsorbed gas. 3 of the lowest paths were then tried in DFT. A path, or another reaction altogether, may exist.", "zero_point_terms": "They are harmonic, from the vibrations of 15 atoms at and around the reacting bonds, with all the others held. Each is for r²SCAN+rVV10's own states, and needn't suit a method whose value is between others."}, "known_errors": ["This sort of step hasn't been checked against measurements. Where 17 of our saddles' energies from the gas were set against experiments, mostly for small molecules on silicon and metals, r²SCAN+rVV10 was off by 0.38 eV on average (70% of their mean size), and too low in 16. On the same structures the error was 0.30 eV (55%) in rev-vdW-DF2, 0.28 eV (51%) in RPBE.", "In 97 random steps of this kind, searched with one potential, a second search with twice the tries found a path more than 0.1 eV lower, or one with no barrier, in 16, where barriers averaged 0.9 eV. Three slower ones hadn't ended, and neither search can find a mechanism that wasn't among its routes.", "On our structures, mostly of non-metals, VASP's single points repeated 133 of r²SCAN+rVV10's barriers to 0.008 eV on average (1% of their mean size), and 159 reaction energies to 0.012 eV (1%). A finer k-mesh moved such values by under 0.01 eV on average (under 1%), and by 0.17 eV at most.", "Energies are electronic ones, extrapolated to no smearing, with no zero-point, thermal or entropy terms and no spin–orbit coupling. They hold for this slab and coverage, and the slab's size wasn't varied for this case."], "doubts": ["Ozone is partly a diradical, which one determinant describes poorly, so its barriers are less sure than the others'.", "Some of these results are doubtful; see the notes after them."], "reacting_bonds": {"where_the_product's_search_began": "with an end oxygen going to each atom", "bonds_to_form": ["Ga168–O177", "C169–O179"], "bonds_to_break": ["Ga168–C169"]}, "outcome": "No path for this step was found, so the barrier is unknown. One search ended thus: “The search hadn't ended after 540 DFT calculations.” The product is the lowest that a separate search with the potential found, relaxed by DFT.", "values": [{"quantity": "barrier", "definition": "No path was found.", "eV": null}, {"quantity": "adsorption energy, with the surface already a radical", "definition": "The energy of the adsorbed complex less that of the reactants apart. In that state the surface already has unpaired spins, so the gas isn't merely adsorbed. Only places near the reacting sites were searched.", "eV": {"r²SCAN+rVV10": -0.78, "HSE06-D3(BJ)": -0.33, "rev-vdW-DF2": -0.3, "RPBE": 0.33, "ωB97M-V": -0.45}, "agreement": "The slab's 4 methods with dispersion agree on the sign, and span 0.48 eV, or 62% of r²SCAN+rVV10's value. RPBE, without dispersion, has the opposite sign to r²SCAN+rVV10.", "zero_point_term_to_add_eV": {"r²SCAN+rVV10": -0.04}}, {"quantity": "reaction energy", "definition": "The energy of the surface after the step less that of the reactants apart. It's negative where the step releases energy.", "eV": {"r²SCAN+rVV10": -3.59, "HSE06-D3(BJ)": -3.42, "rev-vdW-DF2": -3.19, "RPBE": -2.4, "ωB97M-V": -3.77}, "agreement": "The slab's 4 methods with dispersion agree on the sign, and span 0.58 eV, or 16% of r²SCAN+rVV10's value. RPBE, without dispersion, has the same sign as r²SCAN+rVV10.", "zero_point_term_to_add_eV": {"r²SCAN+rVV10": 0.16}}], "states": {"about": "All of these are r²SCAN+rVV10's, unless a key names another method. An atom's number is its place in the cell, and a bonded neighbour is any atom within about 1.3 times the sum of the covalent radii, which at a saddle can be a mere contact. Energies count from the surface before the step, with any arriving gas far away. Atoms' moments are Hirshfeld's. A slab's gap and edges are those of the whole thin slab at its k-points, surface states and underside included, so they aren't the material's own. Where a molecule has no bound empty level, its LUMO is a state of its box. The dipole is the whole cell's, and is positive where its positive end is on top.", "in_order": [{"state": "the surface before the step", "is": "a minimum", "lengths_Å": {"Ga168–C169": 1.96}, "bonded_neighbours_Å": {"Ga168": "O138 1.93, O156 2.00, C169 1.96, C173 1.97", "C169": "H172 1.09, H171 1.09, H170 1.10, Ga168 1.96"}, "bader_charges_e": {"Ga168": 1.57, "C169": -0.43}, "gap_eV": {"r²SCAN+rVV10": 3.14, "HSE06-D3(BJ)": 4.09}, "band_edges_from_the_vacuum_eV": {"r²SCAN+rVV10": {"highest_filled": -6.5, "lowest_empty": -3.36}, "HSE06-D3(BJ)": {"highest_filled": -7.09, "lowest_empty": -3.0}}, "dipole_e_Å": 0.03}, {"state": "the arriving gas", "is": "a molecule of O₃", "bonded_neighbours_Å": {"O177": "O178 1.27", "O179": "O178 1.27"}, "bader_charges_e": {"O177": -0.1, "O179": -0.1}, "moments_muB": {"molecule": 0.0, "O177": 0.34, "O179": -0.34}, "homo_lumo_gap_eV": {"r²SCAN+rVV10": 2.37, "HSE06-D3(BJ)": 4.42}}, {"state": "the adsorbed complex", "is": "a minimum off the path, the lowest that was found with the gas whole, which may lie at another site", "energy_eV": -0.78, "lengths_Å": {"O177–Ga126": 2.09, "O177–Ga168": 2.1}, "bonded_neighbours_Å": {"Ga126": "O131 1.90, O106 1.92, O154 1.96, O138 1.97, O177 2.09, O114 2.12", "Ga168": "O138 1.83, O156 2.01, O177 2.10, C169 1.95, C173 2.49", "O177": "O178 1.50, Ga126 2.09, Ga168 2.10"}, "bader_charges_e": {"Ga126": 2.02, "Ga168": 1.66, "O177": -0.67, "sum over the atoms from the gas": -0.75}, "moments_muB": {"cell": 0.0, "C173": 0.64, "O179": -0.56, "O178": -0.39}, "gap_eV": {"r²SCAN+rVV10": 2.15, "HSE06-D3(BJ)": 3.19}, "dipole_e_Å": 0.31, "other_bonds_since_the_reactants": "Ga126–O177 formed, and Ga168–C173 parted"}, {"state": "the surface after the step", "is": "a minimum", "energy_eV": -3.59, "lengths_Å": {"Ga168–O177": 1.9, "C169–O179": 1.43, "Ga168–C169": 4.34}, "bonded_neighbours_Å": {"Ga168": "O138 1.85, O177 1.90, O156 1.93, C173 1.94", "C169": "H171 1.09, H172 1.09, H170 1.09, O179 1.43", "O177": "O178 1.47, Ga168 1.90, Ga127 2.10", "O179": "O178 1.41, C169 1.43"}, "bader_charges_e": {"Ga168": 1.74, "C169": 0.46, "O177": -0.7, "O179": -0.54, "sum over the atoms from the gas": -1.33}, "gap_eV": {"r²SCAN+rVV10": 3.41, "HSE06-D3(BJ)": 4.69}, "band_edges_from_the_vacuum_eV": {"r²SCAN+rVV10": {"highest_filled": -6.58, "lowest_empty": -3.17}, "HSE06-D3(BJ)": {"highest_filled": -7.51, "lowest_empty": -2.82}}, "dipole_e_Å": 0.18, "other_bonds_since_the_reactants": "Ga127–O177 formed"}]}, "structures": {"about": "Positions in Å of the reacting groups and the atoms that hold them, with the vacuum along +z. The slab is periodic in its plane, so two bonded atoms may be printed a cell apart. The minima and saddles are r²SCAN+rVV10's.", "the surface before the step": "Ga127 -6.11 7.85 15.53; O138 -2.90 5.88 15.77; O156 -1.20 7.73 17.17; Ga168 -2.87 6.68 17.52; C169 -4.21 8.01 18.02; H170 -3.74 8.63 18.80; H171 -5.07 7.52 18.48; H172 -4.57 8.71 17.28; C173 -2.53 5.37 18.96", "the surface after the step": "Ga127 -6.00 7.85 15.69; O138 -2.92 5.85 15.65; O156 -1.41 7.76 17.10; Ga168 -2.95 6.62 17.34; C169 -5.92 8.95 19.47; H170 -6.12 9.98 19.16; H171 -6.08 8.83 20.54; H172 -6.53 8.25 18.90; C173 -2.96 5.61 18.99; O177 -4.50 7.71 17.15; O178 -4.17 8.89 17.97; O179 -4.53 8.64 19.31"}, "notes_on_the_results": {"doubts": ["In the adsorbed complex the surface's own atoms have moments of 0.9 μB in all, where they had almost none. So an electron has already passed, or a bond has opened, and any value that counts from that state isn't from the unreacted gas."]}, "run_times": ["search for the lowest product with the learned potential PET-MAD and D3(BJ), 2 runs (179 to 181 atoms): 780 to 1,112 s each on 16 vCPUs (AMD EPYC).", "first guesses at the step's saddles with the learned potential PET-MAD and D3(BJ), 3 runs (179 to 181 atoms): 423 to 1,327 s each on 16 vCPUs (AMD EPYC, Intel Xeon).", "relaxations with a learned potential, and not DFT, 4 runs (176 to 179 atoms): 41 to 91 s each on one shared H100.", "checks of the proposed structures with the learned potential PET-MAD and D3(BJ), 4 runs (179 to 181 atoms): 35 to 378 s each on 8 vCPUs (AMD EPYC, Intel Xeon).", "r²SCAN+rVV10 relaxation in our DFT code, with the learned potential PET-MAD choosing the steps, 17 runs (168 to 179 atoms): 39 to 1,330 s each on 16 vCPUs (AMD EPYC, AMD EPYC 9755, Intel Xeon).", "r²SCAN+rVV10 single point in our DFT code, with a search for lower electronic states, 17 runs (168 to 179 atoms): 55 to 420 s each on 16 vCPUs (AMD EPYC, Intel Xeon).", "r²SCAN+rVV10 relaxation of a molecule in our DFT code, with the learned potential PET-MAD choosing the steps, 3 runs (3 to 13 atoms): 18 to 55 s each on 8 vCPUs (AMD EPYC).", "r²SCAN+rVV10 single point of a molecule in our DFT code, with a search for lower electronic states, 3 runs (3 to 13 atoms): 31 to 55 s each on 8 vCPUs (AMD EPYC).", "search for the step's paths with the learned potential PET-MAD and D3(BJ), 2 runs (179 atoms): 6,142 to 16,255 s each on 16 vCPUs (AMD EPYC, Intel Xeon).", "searches for saddles and their ends with a learned potential, and not DFT, 6 runs (179 atoms): 28 to 300 s each on one shared H100.", "turning groups about their bonds, with no energies, 2 runs: 3 to 4 s each on 4 vCPUs (AMD EPYC, Intel Xeon).", "r²SCAN+rVV10 search for saddles and their ends in our DFT code, with the learned potential PET-MAD choosing the steps, 2 runs (179 atoms): 23,205 to 28,054 s each on 16 vCPUs (AMD EPYC).", "rev-vdW-DF2 single point of a molecule in our DFT code, with a search for lower electronic states (3 atoms): 19 s on 8 vCPUs (AMD EPYC).", "RPBE single point of a molecule in our DFT code, with a search for lower electronic states (3 atoms): 10 s on 8 vCPUs (AMD EPYC).", "HSE06-D3(BJ) single point of a molecule in our DFT code, with a search for lower electronic states (3 atoms): 12 s on 8 vCPUs (AMD EPYC).", "ωB97M-V single point of a molecule in our DFT code, with a search for lower electronic states (3 atoms): 31 s on 8 vCPUs (AMD EPYC).", "rev-vdW-DF2 single point in our DFT code, with a search for lower electronic states, 4 runs (176 to 179 atoms): 61 to 440 s each on 16 vCPUs (AMD EPYC, Intel Xeon).", "RPBE single point in our DFT code, with a search for lower electronic states, 4 runs (176 to 179 atoms): 38 to 154 s each on 16 vCPUs (AMD EPYC).", "HSE06-D3(BJ) single point in our DFT code, with a search for lower electronic states, 3 runs (176 to 179 atoms): 17 to 21 s each on one H200.", "ωB97M-V single point in our DFT code, with a search for lower electronic states, 3 runs (176 to 179 atoms): 33 to 40 s each on one H200.", "r²SCAN+rVV10 force constants by finite differences in our DFT code, 4 runs (176 to 179 atoms): 879 to 5,373 s each on 16 vCPUs (AMD EPYC).", "r²SCAN+rVV10 force constants by finite differences in our DFT code (3 atoms): 103 s on 8 vCPUs (AMD EPYC).", "HSE06-D3(BJ) single point in our DFT code, with a search for lower electronic states (179 atoms): 528 s on 16 vCPUs (AMD EPYC).", "ωB97M-V single point in our DFT code, with a search for lower electronic states (179 atoms): 1,948 s on 16 vCPUs (Intel Xeon)."]}